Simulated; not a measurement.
{"formula": "AgAlGeTe4", "space_group": "I-4", "property": "relaxed structure and formation energy", "method": {"name": "r²SCAN+rVV10", "program": "dft", "known_error": "On compounds with a large volume per atom in our tests, it missed measured formation enthalpies by 0.06 eV per atom and volumes by 1.7% on average. Its competing phases and elements may have used any of our builds. Put on one zero, their energies agreed within 0.13 meV per atom in nine of ten, but about one magnetic run in fifty ended in another state."}, "notes": ["A learned potential took the relaxation's first steps, and DFT finished it. No distortion of lower symmetry was looked for, except any that an order of spins or orbitals brings, so the crystal may be unstable against one.", "The values with spin–orbit coupling rest on a further run, with no atom moved. All the others leave it out.", "The hull is built from a list of measured and predicted phases of these elements, in the same method. Most of those were relaxed by a learned potential and then loosely by DFT, which in a few left the potential's cell as it was.", "In our tests the cohesive energies of 22 transition metals missed by 0.4 eV per atom on average, and a compound carries its elements' errors in proportion.", "The formation energy is relative to fcc Ag, fcc Al, diamond Ge and trigonal Te.", "Our list of phases has no other structure of this formula, so none was compared.", "r²SCAN+rVV10 puts Cu's and Ag's filled d levels too high, so such a compound's gap is typically 0.6 to 1.1 eV too narrow, and can close.", "With spin–orbit coupling a gap in r²SCAN+rVV10 is usually too narrow, so it needn't be nearer the real one than the gap without."], "caution": "Some of these results are doubtful; see the notes after them.", "values": {"formation_energy_eV_per_atom": -0.253, "energy_above_hull_meV_per_atom": 0, "cohesive_energy_eV_per_atom": 3.25, "band_gap_eV": 0.69, "gap_is_direct": false, "least_direct_gap_eV": 1.32, "density_g_per_cm3": 5.51, "volume_Å3_per_atom": 30.92, "magnetic_order": "none", "formation_energy_with_spin_orbit_eV_per_atom": -0.246, "band_gap_with_spin_orbit_eV": 0.46, "least_direct_gap_with_spin_orbit_eV": 1.07, "dimensions_of_bonding": 3, "is_polar": false, "nearest_neighbours_Å": {"Ge–Te": 2.61, "Al–Te": 2.64, "Ag–Te": 2.78}, "neighbours": {"Ag": "4 Te at 2.78 Å [AgTe₄ tetrahedron]", "Al": "4 Te at 2.64 Å [AlTe₄ tetrahedron, angles 104 to 121°]", "Ge": "4 Te at 2.61 Å [GeTe₄ tetrahedron, angles 105 to 112°]", "Te": "1 Ge at 2.61 Å, 1 Al at 2.64 Å and 1 Ag at 2.78 Å"}, "lowest_mixture_of_other_formulas": [{"formula": "AgAlTe2", "space_group": "I-42d", "share_of_atoms": 0.571, "formation_energy_eV_per_atom": -0.398, "structure_is_from": "the Materials Project"}, {"formula": "GeTe", "space_group": "R-3m", "share_of_atoms": 0.286, "formation_energy_eV_per_atom": -0.069, "structure_is_from": "Alexandria"}, {"formula": "Te", "share_of_atoms": 0.143}], "energy_above_that_mixture_meV_per_atom": -6}, "structure": {"cell": {"a": 6.124, "c": 11.541}, "sites": [["Ag", "2a", 0, 0, 0], ["Al", "2c", 0, 0.5, 0.25], ["Ge", "2b", 0, 0, 0.5], ["Te", "8g", 0.2221, 0.2534, 0.6381]], "relaxed_in": "r²SCAN+rVV10", "before_relaxation": {"source": "a calculated one, made by putting other elements into a structure from the Materials Project or the Crystallography Open Database and relaxing it with the learned potential PET-OMat", "space_group": "I-4", "cell": {"a": 6.261, "c": 11.623}, "sites": [["Ag", "2a", 0, 0, 0], ["Al", "2c", 0, 0.5, 0.25], ["Ge", "2b", 0, 0, 0.5], ["Te", "8g", 0.2251, 0.2501, 0.6381]]}}, "notes_on_the_results": {"notes": ["With a gap as narrow as this crystal's, r²SCAN+rVV10 can put the wrong valley lowest, as it does in Ge.", "Through its 4 Te, Ag shares corners with 4 Al and 4 Ge. Through its 4 Te, Al shares corners with 4 Ag and 4 Ge. Through its 4 Te, Ge shares corners with 4 Ag and 4 Al.", "The relaxed crystal is itself among the listed phases, one from our own calculations.", "No moments survive from a start with parallel spins.", "The band gap is indirect, from Γ to the zone-boundary point k = (0, 0, 1). The least direct gap lies at Γ. Here k is in the reciprocal axes of the conventional cell."]}, "run_times": {"relaxation_and_ground_state": ["r²SCAN+rVV10 single point, 4 runs (7 atoms): from 5 s (4×4×4 k-mesh) to 18 s (200 k-points) on 4 vCPUs, summing to 41 s.", "r²SCAN+rVV10 relaxation (7 atoms, 5×5×5 k-mesh, 6 steps): 22 s on 4 vCPUs (Intel Xeon 6975P-C).", "r²SCAN+rVV10 single point with band energies (7 atoms, 5×5×5 k-mesh, bands at 97 k-points): 7 s on 16 vCPUs (AMD EPYC).", "r²SCAN+rVV10 single point with band energies (7 atoms, 5×5×5 k-mesh, bands at 6 k-points): 23 s on 4 vCPUs (Intel Xeon Platinum 8259CL).", "r²SCAN+rVV10+SOC single point with band energies (7 atoms, 4×4×4 k-mesh, bands at 9 k-points): 27 s on 4 vCPUs (Intel Xeon 6975P-C).", "r²SCAN+rVV10+SOC single point with band energies (7 atoms, 4×4×4 k-mesh, with a search for the band edges over many further k-points): 7 s on 16 vCPUs (AMD EPYC).", "Together these used 11 vCPU-minutes."]}}